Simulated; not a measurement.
{"formula": "Bi2Se3", "space_group": "Pnma", "property": "Bader charges", "method": {"name": "r²SCAN+rVV10, with Bader's analysis of the density", "program": "our DFT code", "known_error": "In our tests on over 100 crystals, our DFT code's and VASP's mean charges of an element differed by 0.01 e in the median, and by about 0.3 e at most, in perchlorates, where our DFT code's match a calculation with all the electrons."}, "notes": ["Sites are numbered by element in the order of the structure's list, and are given only where an element's atoms differ by 0.05 e or more.", "A Bader charge is not an oxidation state: in a salt it's usually smaller, and in an alloy it also counts how the atoms share the space.", "Our own script averages the atoms' charges, and gives any maximum of the density on a bond between two like atoms of a non-metal or metalloid to those atoms.", "The values leave out spin–orbit coupling.", "The remaining notes are on the crystal's structure and ground state.", "A real form can lie above another if it is made at high pressure or temperature. DFT can also misrank two forms, as r²SCAN puts rutile above anatase, and hcp Co above bcc.", "Without spin–orbit coupling, the gap in r²SCAN+rVV10 of a compound of Pb, Bi or Po can be far wider than the real one, as it is in PbTe and Bi₂Te₃.", "With spin–orbit coupling a gap in r²SCAN+rVV10 is usually too narrow, so it needn't be nearer the real one than the gap without."], "caution": "The crystal's structure or ground state is in some doubt; see the notes after the results.", "values": {"mean_charges_e": {"Bi": 1.13, "Se": -0.75}, "charges_of_unlike_sites_e": {"Se1": -0.78, "Se2": -0.71, "Se3": -0.77}, "mean_basin_volumes_Å3": {"Bi": 24.8, "Se": 30.9}}, "structure": {"cell": {"a": 11.963, "b": 4.121, "c": 11.541}, "sites": [["Bi", "4c", 0.0147, 0.25, 0.171], ["Bi", "4c", 0.3449, 0.25, 0.9614], ["Se", "4c", 0.0534, 0.25, 0.633], ["Se", "4c", 0.2161, 0.25, 0.3027], ["Se", "4c", 0.3745, 0.25, 0.5531]], "relaxed_in": "r²SCAN+rVV10", "starting_structure": "a measured one from the Crystallography Open Database"}, "ground_state": {"method": "r²SCAN+rVV10", "program": "our DFT code", "energy_above_hull_meV_per_atom": 11, "magnetic_order": "none"}, "notes_on_the_results": {"notes": ["The remaining notes are on the crystal's structure and ground state.", "The crystal lies 11 meV per atom above another structure of this formula, a measured one (COD 9011965) in space group R-3m.", "The ground state's band edges weren't searched for again with spin–orbit coupling, so its gap with that may be too wide."]}, "run_times": {"this_property": ["Our DFT code, r²SCAN+rVV10 single point with Bader charges (20 atoms, 84 k-points): 26 s on 16 vCPUs (AMD EPYC)."]}}